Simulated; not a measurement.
{"material": "amorphous Zr₈₁Hf₁₉ oxide", "family": "amorphous high-κ oxides", "design": {"base": "Zr", "second": "Hf", "second_percent": 19, "third": null, "third_percent": 0, "fourth": null, "fourth_percent": 0, "nitrogen": 0}, "nominal_atomic_percent": {"Hf": 6.33, "O": 66.67, "Zr": 27.0}, "method": "One cell of this glass, which learned potentials quenched from the melt and DFT then relaxed. One cell's values scatter about the glass's. Springs kept the hot anions from pairing. So fast a quench leaves more disorder than a real glass has, and the composition may really crystallise or unmix. VASP then calculated the cells in r²SCAN+rVV10 at one k-point, without spin. A cell counts as relaxed if no force is over 0.15 eV/Å. A learned potential proposes how the ions follow a strain or a field, and directions in which it slides are pinned. That can leave one cell's modulus a fifth too high. The moduli are Voigt's averages, an upper bound. Neighbours are counted within 1.32 times the cation's usual distance to its three nearest anions, and their means are over the cations. The mean bond length averages each kind of bond's median. The formation energy is from the elements' crystals and molecules, whose runs had their own cutoff and k-meshes, with no correction. The electrons' responses are plain r²SCAN's. The spectrum is of independent electrons on a finer mesh, with the empty bands raised by HSE06's shift. Tauc's line is fitted where α is 30,000 to 200,000 per cm, and no gap is given where it ends well below the cells' lowest transitions. The index is at 633 nm, from ε∞ in a finite field, with that spectrum's dispersion.", "check_against_measurements": {"summary": "Against measurements on dense films and bulk glasses of oxides and oxynitrides, this method's mean error, and its root-mean-square error in a change, were: density 1% low and 5% (45 cases); Young's modulus 18% low and 21% (29 cases); index 1% high and 3% (34 cases); dielectric constant κ 3% low and 37% (76 cases); Tauc gap 13% low and 23% (31 cases, and 1 with no value). Over amorphous materials of all sorts, they were 1% high and 2% for 50 bond lengths, and 1% high and 13% for 53 coordination numbers. No formation energy or thermal conductivity was compared.", "properties": {"density": {"bar": "met", "least_change_taken_as_resolved": "12%"}, "Young's modulus": {"bar": "missed, with an error in a change of 21% (23% among films), against a bar of 11% and 64% for predicting no change", "least_change_taken_as_resolved": "26%"}, "refractive index": {"bar": "missed, with an error in a change of 4.1% among films, against a bar of 3.5% and 19% for predicting no change", "least_change_taken_as_resolved": "7%"}, "dielectric constant κ": {"bar": "missed, with an error in a change of 37% (45% among films), against a bar of 15% and 90% for predicting no change", "least_change_taken_as_resolved": "57%"}, "Tauc gap": {"bar": "missed, with an error in a change of 23%, against a bar of 9% and 39% for predicting no change", "least_change_taken_as_resolved": "26%"}, "mean bond length": {"bar": "missed, with an error in a change of 2.7% among films, against a bar of 2% and 22% for predicting no change", "least_change_taken_as_resolved": "4%"}, "mean coordination number": {"bar": "missed, with an error in a change of 13% (15% among films), against a bar of 10% and 69% for predicting no change", "least_change_taken_as_resolved": "17%"}}}, "known_limit": "In the comparison with measurements, five of nine films with much La or Zr had a calculated κ of 1.6 to 1.8 times the measured one, though two of LaLuO₃ had a third too little. So a rise in κ that comes from adding either may not be real.", "atoms_in_the_cell": {"Hf": 7, "O": 68, "Zr": 27}, "density_g_per_cm3": 6.188, "youngs_modulus_gpa": 137.69, "mean_coordination": 6.353, "mean_bond_length_angstrom": 2.132, "formation_energy_ev_per_atom": -3.656, "static_dielectric_constant": 21.878, "refractive_index": 2.157, "tauc_gap_ev": 5.246, "bulk_modulus_gpa": 104.901, "shear_modulus_gpa": 53.733, "electronic_dielectric_constant": 4.496, "hse06_gap_between_levels_at_gamma_ev": 5.022, "failures": [], "structure_from_the_learned_potential": {"cubic_cell_side_angstrom": 10.874, "positions_angstrom": {"Hf": [[5.087, 10.009, 2.142], [5.406, 1.133, 9.892], [9.508, 4.843, 8.608], [3.049, 1.392, 1.447], [7.159, 8.126, 1.013], [9.518, 7.9, 9.315], [4.276, 6.26, 0.718]], "O": [[5.009, 10.063, 8.776], [4.976, 8.515, 6.341], [8.484, 7.084, 2.089], [10.41, 4.086, 10.268], [7.503, 9.247, 6.598], [8.748, 6.069, 10.374], [7.552, 8.546, 9.846], [2.355, 5.104, 0.291], [3.046, 7.179, 10.11], [1.779, 2.936, 8.372], [1.753, 2.644, 0.195], [4.853, 8.478, 0.568], [2.901, 6.937, 2.055], [0.088, 5.929, 1.58], [8.52, 6.598, 8.067], [10.789, 6.863, 4.252], [4.867, 4.944, 10.048], [7.386, 4.127, 0.407], [1.086, 8.531, 2.544], [10.746, 9.719, 4.414], [5.104, 1.279, 2.499], [1.201, 0.463, 9.641], [6.019, 8.242, 2.798], [2.74, 9.05, 4.756], [10.26, 8.274, 0.527], [10.412, 8.63, 7.305], [10.695, 0.523, 6.715], [5.202, 1.188, 6.108], [7.519, 4.084, 8.45], [1.669, 5.014, 3.705], [7.529, 4.686, 2.907], [7.646, 1.972, 2.84], [5.549, 10.275, 4.271], [2.631, 2.925, 2.685], [6.294, 6.457, 0.532], [9.5, 10.184, 1.977], [8.46, 8.691, 4.314], [3.262, 5.436, 7.991], [6.851, 1.176, 8.485], [0.436, 2.949, 5.442], [6.591, 6.516, 5.336], [2.338, 8.699, 8.139], [6.934, 10.179, 1.23], [1.794, 9.223, 0.102], [6.775, 1.703, 0.314], [1.85, 6.616, 5.966], [3.193, 3.539, 5.714], [0.372, 6.803, 9.507], [10.12, 9.849, 9.405], [3.974, 6.163, 4.57], [9.197, 4.458, 5.431], [5.63, 3.311, 4.019], [9.797, 2.81, 7.976], [9.803, 1.217, 0.041], [5.629, 4.52, 6.48], [0.188, 5.301, 7.364], [10.128, 3.54, 2.084], [3.212, 10.375, 2.464], [5.689, 6.906, 8.306], [4.53, 2.49, 8.623], [4.122, 0.026, 0.193], [2.628, 0.291, 7.29], [1.114, 0.629, 1.876], [4.34, 2.597, 0.278], [7.434, 2.739, 5.767], [2.57, 0.812, 4.849], [4.694, 4.733, 2.056], [8.451, 0.632, 5.218]], "Zr": [[9.956, 8.25, 2.896], [6.392, 8.767, 8.135], [6.129, 3.253, 1.744], [3.515, 9.149, 9.985], [0.841, 10.144, 8.039], [6.379, 1.351, 4.399], [1.095, 4.083, 1.722], [1.733, 6.7, 7.986], [1.55, 10.457, 3.604], [0.183, 2.287, 9.642], [8.298, 0.859, 1.344], [0.266, 5.165, 5.326], [6.172, 2.662, 7.424], [7.21, 4.652, 4.853], [9.388, 9.788, 5.862], [3.695, 4.23, 3.889], [3.894, 10.354, 5.94], [6.792, 5.588, 9.586], [8.934, 5.052, 1.38], [9.492, 2.261, 6.068], [2.12, 7.223, 3.95], [6.538, 8.404, 4.763], [1.298, 7.214, 0.576], [0.071, 10.305, 0.402], [2.065, 2.172, 6.439], [3.21, 3.753, 9.748], [4.616, 6.17, 6.561]]}}, "structure_relaxed_by_dft": {"cubic_cell_side_angstrom": 10.881, "positions_angstrom": {"Hf": [[5.087, 10.025, 2.142], [5.416, 1.133, 9.901], [9.505, 4.844, 8.61], [3.042, 1.4, 1.441], [7.177, 8.155, 1.017], [9.533, 7.902, 9.319], [4.282, 6.275, 0.728]], "O": [[5.035, 10.069, 8.814], [4.976, 8.527, 6.351], [8.488, 7.074, 2.073], [10.414, 4.089, 10.278], [7.512, 9.253, 6.606], [8.756, 6.051, 10.355], [7.559, 8.528, 9.839], [2.35, 5.112, 0.294], [3.06, 7.185, 10.118], [1.784, 2.934, 8.379], [1.75, 2.644, 0.196], [4.842, 8.493, 0.588], [2.899, 6.945, 2.059], [0.082, 5.941, 1.602], [8.561, 6.604, 8.051], [10.811, 6.87, 4.277], [4.87, 4.953, 10.073], [7.371, 4.145, 0.409], [1.082, 8.539, 2.538], [10.743, 9.724, 4.403], [5.108, 1.286, 2.494], [1.199, 0.459, 9.652], [6.047, 8.268, 2.791], [2.739, 9.054, 4.749], [10.262, 8.266, 0.515], [10.44, 8.635, 7.308], [10.698, 0.52, 6.721], [5.194, 1.196, 6.108], [7.504, 4.094, 8.451], [1.673, 5.015, 3.709], [7.558, 4.67, 2.916], [7.654, 1.955, 2.845], [5.55, 10.285, 4.268], [2.638, 2.928, 2.686], [6.295, 6.494, 0.527], [9.45, 10.144, 1.952], [8.472, 8.668, 4.324], [3.268, 5.425, 8.015], [6.856, 1.197, 8.49], [0.449, 2.964, 5.469], [6.585, 6.526, 5.323], [2.342, 8.704, 8.158], [6.895, 10.209, 1.17], [1.79, 9.221, 0.108], [6.779, 1.723, 0.317], [1.891, 6.606, 5.986], [3.212, 3.547, 5.719], [0.377, 6.803, 9.525], [10.123, 9.853, 9.407], [3.977, 6.174, 4.559], [9.208, 4.469, 5.462], [5.64, 3.313, 4.015], [9.807, 2.814, 7.983], [9.808, 1.212, 0.04], [5.63, 4.528, 6.467], [0.207, 5.304, 7.388], [10.132, 3.534, 2.085], [3.211, 10.404, 2.462], [5.705, 6.891, 8.288], [4.535, 2.495, 8.638], [4.1, 0.042, 0.186], [2.637, 0.287, 7.295], [1.094, 0.62, 1.87], [4.344, 2.603, 0.284], [7.438, 2.74, 5.77], [2.557, 0.812, 4.852], [4.699, 4.74, 2.054], [8.457, 0.626, 5.223]], "Zr": [[9.963, 8.22, 2.906], [6.392, 8.762, 8.133], [6.123, 3.247, 1.748], [3.516, 9.165, 10.001], [0.845, 10.154, 8.039], [6.392, 1.352, 4.398], [1.091, 4.09, 1.73], [1.738, 6.702, 8.008], [1.542, 10.46, 3.596], [0.181, 2.285, 9.655], [8.299, 0.856, 1.333], [0.28, 5.164, 5.35], [6.162, 2.671, 7.419], [7.225, 4.663, 4.862], [9.392, 9.78, 5.864], [3.704, 4.234, 3.882], [3.896, 10.364, 5.931], [6.785, 5.595, 9.602], [8.934, 5.051, 1.372], [9.5, 2.257, 6.074], [2.125, 7.228, 3.958], [6.542, 8.415, 4.766], [1.296, 7.216, 0.575], [0.062, 10.294, 0.405], [2.083, 2.174, 6.448], [3.212, 3.765, 9.755], [4.599, 6.169, 6.564]]}}, "run_times": ["melt and quench on the learned potential PET-MAD-S 1.6 (with VASP's single points, to correct its pressure), 3 runs (99 atoms): 5,859 to 12,877 s each on 4 vCPUs (AMD EPYC).", "r²SCAN+rVV10 relaxation in VASP, 6 runs (99 to 102 atoms): 316 to 995 s each on 16 vCPUs (AMD EPYC, Intel Xeon).", "r²SCAN response to a field in VASP, 4 runs (99 to 102 atoms): 1,379 to 2,149 s each on 16 vCPUs (AMD EPYC, Intel Xeon).", "r²SCAN+rVV10 force constants in VASP, 4 runs (99 to 102 atoms): 480 to 807 s each on 16 vCPUs (AMD EPYC, Intel Xeon).", "r²SCAN+rVV10 elastic constants in VASP, 6 runs (99 to 102 atoms): 892 to 1,606 s each on 16 vCPUs (AMD EPYC, Intel Xeon).", "HSE06 levels in VASP, 4 runs (99 to 102 atoms): 186 to 292 s each on 16 vCPUs (AMD EPYC, Intel Xeon).", "r²SCAN optical spectrum in VASP, 4 runs (99 to 102 atoms): 581 to 999 s each on 16 vCPUs (AMD EPYC, Intel Xeon).", "melt and quench on the learned potential PET-MAD-S 1.6, 3 runs (99 to 102 atoms): 3,690 to 4,208 s each on 4 vCPUs (Intel Xeon)."]}